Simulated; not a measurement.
{"formula": "Y2AgIn8", "space_group": "P4/mmm", "property": "orbital make-up of the electronic states", "method": {"name": "r²SCAN, with Löwdin's projections of the states", "program": "our DFT code", "known_error": "In our tests on 61 crystals, our DFT code and VASP agreed within 0.05 eV on a centre and 1 point on a share nine times in ten, but another choice of orbitals often changes a share by 10 to 60% of itself, and typically moves a centre by 0.1 eV, or by 0.3 for an early metal's d and 0.7 for a metal's p."}, "notes": ["Our DFT code projects the states on free atoms' orbitals, made orthogonal by Löwdin's method, and our own script averages over energy, so counts and shares are approximate.", "A shell's centre is the mean energy of the middle 80% of its filled states, over all its element's atoms, and its marks are the means around their 10% and 90% points. Its count includes its share of the bonds, so a formally empty shell has one too.", "Energies are from the Fermi level, and states are counted down to −12 eV, or −17 for Y 4d, In 5s and In 5p. A shell may have gaps between its marks, so its centre is a mean and needn't be a level. Weight in a distant band can pull a mark far out, and the centre too.", "Densities of states are of both spins, and are converged to about 5%, except beside narrow peaks and in dips. Those at the Fermi level are averaged over about 0.1 eV, so beside a steep edge they take in its tail.", "The rest of the states lies in shells that aren't named, such as most elements' outer s, or in no orbital, as between the atoms. Most metals' empty p shells aren't projected on, so their neighbours' counts and shares take in part of that weight.", "The d shell of Y is wide enough to take in part of the neighbours' states, so its weight in the filled states and at the Fermi level can be too high.", "These states are calculated without spin–orbit coupling, which would split In 5p."], "values": {"filled_shells": {"Y 4d": {"electrons_per_atom": 2.3, "centre_eV": -2.35, "lower_mark_eV": -6.0, "upper_mark_eV": -0.5}, "Ag 4d": {"electrons_per_atom": 9.7, "centre_eV": -5.89, "lower_mark_eV": -6.6, "upper_mark_eV": -4.9}, "In 5s": {"electrons_per_atom": 1.2, "centre_eV": -5.61, "lower_mark_eV": -8.5, "upper_mark_eV": -1.7}, "In 5p": {"electrons_per_atom": 2.0, "centre_eV": -3.27, "lower_mark_eV": -7.4, "upper_mark_eV": -0.7}}, "states_at_the_fermi_level_per_eV_per_atom": 0.37, "mean_states_per_eV_per_atom_in_ranges_from_the_fermi_level": {"−1.5 to 0 eV": 0.4, "−0.3 to 0 eV": 0.34, "0 to 0.3 eV": 0.38, "0 to 1.5 eV": 0.43}, "shares_at_the_fermi_level_percent": {"In 5p": 50, "Y 4d": 25, "In 5s": 19, "Ag 4d": 2, "the rest": 4}, "states_at_the_fermi_level_per_eV_per_atom_of_its_element": {"Y 4d": 0.5, "Ag 4d": 0.067, "In 5s": 0.097, "In 5p": 0.25}}, "structure": {"cell": {"a": 4.749, "c": 11.987}, "sites": [["Y", "2g", 0, 0, 0.3154], ["Ag", "1a", 0, 0, 0], ["In", "2e", 0, 0.5, 0.5], ["In", "2h", 0.5, 0.5, 0.3103], ["In", "4i", 0, 0.5, 0.1307]], "relaxed_in": "r²SCAN", "starting_structure": "a calculated one from the Alexandria database"}, "ground_state": {"method": "r²SCAN", "program": "our DFT code", "energy_above_hull_meV_per_atom": 24, "magnetic_order": "none"}, "notes_on_the_results": {"notes": ["Within 1.5 eV of the Fermi level the density of states, per eV and atom and averaged over about 0.1 eV, is highest (0.57) at the lower end of that range. Within 1.5 eV of the Fermi level it is lowest (0.34) at −0.20 eV."]}, "run_times": {"this_property": ["Our DFT code, r²SCAN single point with density of states (11 atoms, 192 k-points, 1,176-point k-mesh for the density of states): 22 s on 16 vCPUs (AMD EPYC)."]}}